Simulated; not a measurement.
{"reaction": "Ta(NtBu)H(NEt2)2 → Ta(NtBu)(NEt2) + HNEt2", "what": "Reductive elimination of H–NEt2 from (tert-butylimido)bis(diethylamido)hydridotantalum, in the gas", "ligands": {"NtBu": "tert-butylimido", "NEt2": "diethylamido"}, "about": "Each species is calculated as one uncharged molecule in vacuum, in its lowest form found, whatever its form in a real solid, liquid or vapour. Molecules are chosen to fill series, and some have never been made.", "series": ["Reductive elimination of H–X from Ta(NtBu)HX2, in the gas"], "method": {"program": "The DFT code, in Gaussian basis sets, with all electrons and scalar relativity (X2C).", "structures": "Shapes, conformers and spins were searched with the learned potential OrbMol-v2. The lowest few of each spin were then relaxed in PBE0-D3(BJ), which also gave the harmonic vibrations. That used x2c-TZVPPall on C and H, and the energies' basis on other atoms.", "energies": "Single points on those structures, each with a search for lower electronic states, in x2c-TZVPPall (quadruple zeta from K on) with added diffuse functions, and with no counterpoise correction. Open shells are unrestricted, and so is a singlet where that lowers it. Each species has the spin that is lowest in ωB97M-V, which is the main method. ωB97M(2) is a double hybrid. Its second-order term can fail badly for a partly filled d shell, above all in the first row.", "CCSD(T)": "On restricted Hartree–Fock orbitals, in x2c-TZVPPall, plus MP2's change on going to x2c-QZVPPall with added diffuse functions. Hf to Hg instead have cc-pwCVTZ-PP and cc-pwCVQZ-PP, with core potentials. The valence is correlated, with any shells just under it, and the rest is frozen. It isn't extrapolated to a complete basis.", "thermal_terms": "An ideal gas at 1 bar, of rigid rotors with PBE0-D3(BJ)'s unscaled harmonic vibrations. The entropy of modes under about 100 cm⁻¹ is damped by Grimme's formula. Only one conformer counts, so entropies and free energies of floppy molecules are rough. All the methods share these terms, and the spin–orbit shift.", "charges_and_bond_orders": "Intrinsic charges and spin populations come from the DFT code's own form of intrinsic atomic orbitals, and bond orders are Wiberg–Mayer indices in similar orbitals.", "spin_orbit_coupling": "Its shift is that of self-consistent two-component PBE0, in a triple-zeta basis with spin–orbit core potentials on heavy atoms. A light degenerate radical has its first-order lowering instead, and a free F, Cl or Br atom has its hydride's shift plus that lowering (an atom's from the DFT code's built-in PBE atom)."}, "check_against_measurements": "This reaction counts as unchecked, as the check had too few cases like it. On 16 measured enthalpies of reductive elimination (of H2, CH4, SiH4 or a halogen, mostly from groups 13 and 14), ωB97M-V is off by a mean of 11 kJ/mol (3.7%), and passes the marks that were set beforehand.", "check_of_the_search": "Of 139 random reactions that were searched again, with 2.5 times the effort and other random starts, 0 of 263 species and 2 of 32 saddles came out over 4 kJ/mol lower. The largest fall in a barrier was 41 kJ/mol (13%). The reaction enthalpies moved by a mean of 0.1 kJ/mol (0.04%). That leaves out 1 whose repeat hadn't ended.", "products_less_reactants": {"enthalpy_at_298_K_kJ_per_mol": {"ωB97M-V": 337.1, "PBE0-D3(BJ)": 335.7, "r²SCAN-D4": 341.9, "ωB97M(2)": 339.4, "CCSD(T)": 322.1}, "agreement": "The 5 values agree on its sign. They span 20 kJ/mol, or 6% of ωB97M-V's.", "its_parts_kJ_per_mol": {"ωB97M-V electronic energy": 333.0, "spin–orbit shift": -4.8, "PBE0-D3(BJ) zero-point energy": 8.9, "heating to 298 K": 0.0}, "PBE0-D3(BJ)_entropy_at_298_K_J_per_mol_K": 200, "ωB97M-V_Gibbs_energy_at_1_bar_kJ_per_mol": {"298 K": 277, "500 K": 235, "700 K": 195}, "D3(BJ)_dispersion's_part_of_PBE0's_value_kJ_per_mol": 29.3}, "barrier": {"path": "One step, in the reactant's spin, in which a hydrogen moves from the centre to the ligand, which leaves. No other mechanism was searched, and one may be faster.", "search": "It's the lowest found in 48 tries with the learned potential OrbMol-v2, refined in PBE0-D3(BJ). Only the potential's own saddle, which lies close by, was followed downhill to both sides.", "check_against_measurements": "This reaction counts as unchecked, as the check had too few cases like it. A check on 9 measured activation energies (of β-hydride elimination from alkyls of B, Al and Ga, and of the decay of SiH4, Si2H6 and GeH4) missed its marks, as only 5 gave a saddle in PBE0. With ωB97M-V added for such saddles, 9 of the same cases give one, and ωB97M-V is off by a mean of 10 kJ/mol (6.3%), and most on Si2H6, whose saddle lies under its products. Its changes between like molecules are 83% off, and too few are clear for a verdict.", "notes": ["In enthalpy the saddle lies below the separate products, so parting those takes more than this barrier."], "from_the_separate_reactants_to_the_saddle_without_tunnelling": {"enthalpy_at_298_K_kJ_per_mol": {"ωB97M-V": 247.8, "PBE0-D3(BJ)": 238.8, "r²SCAN-D4": 239.1, "ωB97M(2)": 240.3, "CCSD(T)": 233.4}, "agreement": "The 5 values agree on its sign. They span 14 kJ/mol, or 6% of ωB97M-V's.", "its_parts_kJ_per_mol": {"ωB97M-V electronic energy": 248.8, "spin–orbit shift": 0.2, "PBE0-D3(BJ) zero-point energy": -0.4, "heating to 298 K": -0.7}, "PBE0-D3(BJ)_entropy_at_298_K_J_per_mol_K": -1, "ωB97M-V_Gibbs_energy_at_1_bar_kJ_per_mol": {"298 K": 248, "500 K": 249, "700 K": 251}, "D3(BJ)_dispersion's_part_of_PBE0's_value_kJ_per_mol": 0.3}, "saddle_in_PBE0-D3(BJ)": {"imaginary_wavenumber_cm⁻¹": 1006, "breaking": [{"bond": "Ta–H", "length_Å": 1.949, "order": 0.44}, {"bond": "Ta–N", "length_Å": 2.088, "order": 0.74}], "forming": [{"bond": "N–H", "length_Å": 1.248, "order": 0.48}], "moving_hydrogen's_intrinsic_charge_e": 0.11, "centre's_intrinsic_charge_e": 0.67, "atoms_Å": "Ta 0.000 0.000 0.000; C -1.855 -1.179 -3.315; C -2.343 -1.098 -1.869; C -3.535 -0.142 -1.796; C -2.771 -2.484 -1.387; N -1.293 -0.610 -1.029; H -1.502 -0.201 -3.646; H -1.031 -1.887 -3.401; H -2.661 -1.505 -3.977; H -3.236 0.855 -2.126; H -3.906 -0.073 -0.772; H -4.351 -0.487 -2.435; H -1.929 -3.176 -1.432; H -3.580 -2.878 -2.007; H -3.113 -2.434 -0.352; H -0.254 1.931 -0.077; C -2.998 1.119 1.896; C -2.128 2.036 1.061; N -0.706 1.659 1.054; C 0.154 2.436 1.950; C 0.053 2.033 3.406; H -2.924 0.097 1.522; H -2.707 1.118 2.946; H -4.041 1.439 1.832; H -2.468 2.008 0.023; H -2.214 3.073 1.406; H 1.184 2.314 1.596; H -0.082 3.501 1.835; H 0.273 0.972 3.531; H -0.944 2.219 3.806; H 0.763 2.612 4.000; C 3.747 0.427 0.481; C 2.574 -0.432 0.927; N 1.735 -0.943 -0.141; C 2.361 -1.987 -0.914; C 1.459 -2.539 -1.992; H 3.393 1.276 -0.107; H 4.440 -0.143 -0.138; H 4.302 0.800 1.344; H 2.927 -1.263 1.554; H 1.949 0.170 1.616; H 3.282 -1.611 -1.379; H 2.671 -2.798 -0.237; H 0.541 -2.940 -1.560; H 1.179 -1.753 -2.695; H 1.966 -3.334 -2.541"}}, "rates": {"method": "Transition-state theory for this one path, with no tunnelling or recrossing. It's capped where the step or its reverse would outrun the collisions of hard spheres 5 Å across. It's the forward rate alone, in the high-pressure limit, so a small molecule at a reactor's pressure can be far slower, and a surface far faster. The rates aren't checked against measurements, and an error of 10 kJ/mol changes one 8-fold at 300 °C. The methods share their entropies, whose error can be tenfold too, and isn't in the spread.", "200 °C": {"log10_of_the_rate_per_s": {"ωB97M-V": -16.9, "PBE0-D3(BJ)": -16.7, "r²SCAN-D4": -17.4, "ωB97M(2)": -17.2, "CCSD(T)": -15.2}, "spread_across_methods_in_powers_of_ten": 2.2, "in_ωB97M-V": {"set_by": "the products' parting", "ΔH_kJ_per_mol": 334, "log10_of_the_prefactor_of_exp(−ΔH/RT)_per_s": 19.9}}, "300 °C": {"log10_of_the_rate_per_s": {"ωB97M-V": -10.4, "PBE0-D3(BJ)": -10.3, "r²SCAN-D4": -10.9, "ωB97M(2)": -10.6, "CCSD(T)": -9.1}, "spread_across_methods_in_powers_of_ten": 1.8, "in_ωB97M-V": {"set_by": "the products' parting", "ΔH_kJ_per_mol": 332, "log10_of_the_prefactor_of_exp(−ΔH/RT)_per_s": 19.8}}, "400 °C": {"log10_of_the_rate_per_s": {"ωB97M-V": -6.3, "PBE0-D3(BJ)": -5.8, "r²SCAN-D4": -6.3, "ωB97M(2)": -6.1, "CCSD(T)": -5.2}, "spread_across_methods_in_powers_of_ten": 1.1, "in_ωB97M-V": {"set_by": "the saddle", "ΔH_kJ_per_mol": 244, "log10_of_the_prefactor_of_exp(−ΔH/RT)_per_s": 12.6}}}, "species": [{"species": "Ta(NtBu)H(NEt2)2", "name": "(tert-butylimido)bis(diethylamido)hydridotantalum", "formula": "C12H30N3Ta", "spin": "singlet", "starts_relaxed": {"by the learned potential": 48, "by DFT, until clearly higher": 2}, "in_PBE0-D3(BJ)": {"bonds_to_the_centre": [{"ligand": "NtBu", "count": 1, "distances_Å": {"Ta–N": 1.767}, "bond_order": 2.05, "relaxed_force_constant_N_per_m": 743, "ligand's_intrinsic_charge_e": -0.4}, {"ligand": "H", "count": 1, "distances_Å": {"Ta–H": 1.792}, "bond_order": 0.78, "relaxed_force_constant_N_per_m": 184, "ligand's_intrinsic_charge_e": -0.33}, {"ligand": "NEt2", "count": 1, "distances_Å": {"Ta–N": 1.982}, "bond_order": 1.01, "relaxed_force_constant_N_per_m": 348, "ligand's_intrinsic_charge_e": -0.27}, {"ligand": "NEt2", "count": 1, "distances_Å": {"Ta–N": 1.971}, "bond_order": 1.01, "relaxed_force_constant_N_per_m": 349, "ligand's_intrinsic_charge_e": -0.24}], "angles_degrees": {"H–Ta–N": [103, 106, 107], "N–Ta–N": [109, 113, 117]}, "centre's_charge_e": {"intrinsic": 1.24, "Bader": 2.41}, "dipole_moment_D": 2.87, "highest_filled_level_eV": -6.24, "orbital_gap_eV": 5.92, "zero_point_energy_kJ_per_mol": 1078.9, "entropy_at_298_K_J_per_mol_K": 661, "strongest_harmonic_infrared_bands_[cm⁻¹,km/mol]": [[1344, 340], [1801, 193], [3021, 105], [3044, 104], [3129, 213]], "atoms_Å": "Ta 0.000 0.000 0.000; C -3.448 -0.355 -1.843; C -2.343 -1.397 -1.665; C -2.903 -2.612 -0.927; C -1.818 -1.824 -3.036; N -1.268 -0.827 -0.911; H -3.847 -0.055 -0.872; H -3.052 0.531 -2.342; H -4.269 -0.756 -2.442; H -3.265 -2.324 0.062; H -2.131 -3.372 -0.800; H -3.734 -3.052 -1.484; H -1.405 -0.964 -3.564; H -2.618 -2.258 -3.642; H -1.027 -2.567 -2.925; H 0.609 1.219 -1.164; C -3.126 0.432 2.194; C -2.223 1.427 1.485; N -0.821 1.029 1.482; C -0.133 1.344 2.726; C 0.343 2.786 2.802; H -3.078 -0.535 1.690; H -2.830 0.288 3.235; H -4.162 0.777 2.186; H -2.557 1.546 0.453; H -2.318 2.416 1.950; H -0.791 1.126 3.576; H 0.724 0.675 2.847; H -0.487 3.485 2.689; H 1.061 2.995 2.006; H 0.822 2.987 3.763; C 3.829 -0.235 0.210; C 2.539 -0.288 1.010; N 1.517 -1.169 0.466; C 1.880 -2.566 0.456; C 0.735 -3.466 0.055; H 3.620 0.044 -0.824; H 4.339 -1.199 0.212; H 4.511 0.502 0.639; H 2.753 -0.552 2.057; H 2.137 0.744 1.044; H 2.723 -2.732 -0.225; H 2.237 -2.846 1.459; H -0.108 -3.355 0.739; H 0.382 -3.217 -0.946; H 1.056 -4.509 0.063"}}, {"species": "Ta(NtBu)(NEt2)", "name": "(tert-butylimido)(diethylamido)tantalum", "formula": "C8H19N2Ta", "spin": "singlet", "⟨S²⟩_in_ωB97M-V": 0.061, "spins_tried": ["singlet", "triplet"], "electronic_energies_of_other_low_spins_over_this_one_kJ_per_mol": {"triplet": {"ωB97M-V": 46.2, "PBE0-D3(BJ)": 30.8, "r²SCAN-D4": 23.8, "ωB97M(2)": 46.9}}, "starts_relaxed": {"by the learned potential": 114, "by DFT, until clearly higher": 4}, "in_PBE0-D3(BJ)": {"bonds_to_the_centre": [{"ligand": "NtBu", "count": 1, "distances_Å": {"Ta–N": 1.741}, "bond_order": 2.28, "relaxed_force_constant_N_per_m": 791, "ligand's_intrinsic_charge_e": -0.3}, {"ligand": "NEt2", "count": 1, "distances_Å": {"Ta–N": 1.926}, "bond_order": 1.21, "relaxed_force_constant_N_per_m": 403, "ligand's_intrinsic_charge_e": -0.18}], "angles_degrees": {"N–Ta–N": [107]}, "centre's_charge_e": {"intrinsic": 0.48, "Bader": 1.29}, "centre's_intrinsic_spin_population": 0.03, "dipole_moment_D": 2.75, "highest_filled_level_eV": -4.54, "orbital_gap_eV": 3.14, "zero_point_energy_kJ_per_mol": 695.3, "entropy_at_298_K_J_per_mol_K": 528, "strongest_harmonic_infrared_bands_[cm⁻¹,km/mol]": [[1344, 289], [3034, 52], [3048, 108], [3128, 114], [3135, 94]], "atoms_Å": "Ta 0.000 0.000 0.000; C 3.186 2.276 0.825; C 3.016 0.971 0.048; C 3.826 -0.140 0.714; C 3.476 1.163 -1.397; N 1.631 0.605 0.052; H 2.598 3.070 0.363; H 2.845 2.150 1.853; H 4.235 2.580 0.838; H 3.480 -0.298 1.737; H 3.710 -1.077 0.167; H 4.887 0.119 0.738; H 3.357 0.237 -1.962; H 2.883 1.938 -1.883; H 4.529 1.454 -1.429; C -1.895 -2.499 -2.211; C -1.263 -2.288 -0.846; N 0.074 -1.711 -0.880; C 1.131 -2.520 -1.447; C 1.519 -3.703 -0.577; H -2.913 -2.877 -2.102; H -1.926 -1.563 -2.770; H -1.333 -3.227 -2.798; H -1.916 -1.606 -0.263; H -1.268 -3.219 -0.270; H 0.840 -2.868 -2.445; H 1.993 -1.866 -1.585; H 1.838 -3.360 0.408; H 2.342 -4.256 -1.035; H 0.690 -4.401 -0.443"}}, {"species": "HNEt2", "name": "diethylamine", "formula": "C4H11N", "smiles": "CCNCC", "spin": "singlet"}], "run_times": ["search over shapes, conformers and spins, with the learned potential OrbMol-v2, 3 runs (16 to 46 atoms): 100 to 815 s each on 4 vCPUs (AMD EPYC).", "PBE0-D3(BJ) relaxations and vibrations, in the DFT code, 2 runs (30 to 46 atoms): 813 to 3,054 s each on 16 vCPUs (AMD EPYC).", "single points in four functionals, with PBE0's charges and bond orders, in the DFT code, 4 runs (30 to 46 atoms): 293 to 770 s each on 16 vCPUs (AMD EPYC).", "PBE0-D3(BJ) relaxations and vibrations, in the DFT code (16 atoms): 40 s on 4 vCPUs (AMD EPYC).", "single points in four functionals, with PBE0's charges and bond orders, in the DFT code (16 atoms): 66 s on 4 vCPUs (AMD EPYC).", "PBE0 single points without and with spin–orbit coupling, in the DFT code, 2 runs (46 atoms): 24 to 72 s each on 16 vCPUs (AMD EPYC).", "CCSD(T) in a triple-zeta basis, and MP2 in a quadruple-zeta one, in the DFT code, 3 runs (30 to 46 atoms): 88 to 358 s each on one H200.", "PBE0 single points without and with spin–orbit coupling, in the DFT code (30 atoms): 424 s on 8 vCPUs (AMD EPYC).", "PBE0 single points without and with spin–orbit coupling, in the DFT code (16 atoms): 6 s on 4 vCPUs (AMD EPYC).", "CCSD(T) in a triple-zeta basis, and MP2 in a quadruple-zeta one, in the DFT code (16 atoms): 30 s on 16 vCPUs (AMD EPYC).", "search for the saddle point, with the learned potential OrbMol-v2 (46 atoms): 1,370 s on 4 vCPUs (Intel Xeon).", "PBE0-D3(BJ) saddle search and vibrations, in the DFT code (46 atoms): 1,101 s on 16 vCPUs (AMD EPYC)."]}